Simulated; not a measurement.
{"material": "amorphous SiO₂/largely crystalline HfO₂ with an oxide layer of 75% Ge and 25% Dy", "family": "dipole layers between amorphous silica and largely crystalline hafnia", "design": {"dopant": "Dy", "codopant": "Ge", "share": 75}, "added_cations_1e14_per_cm2": {"Dy": 1.81, "Ge": 5.44}, "method": "Learned potentials made this structure. NEP89 quenched the two films, and PET-MAD relaxed them, and then, with every mass set to 25 u, melted the middle of the stack at 5000 K, held it at 3200 K for 4.5 ps, cooled it to 1400 K in 9 ps and then to 100 K, and relaxed it. r²SCAN in our DFT code at 500 eV (PAW, Γ point, dipole correction) then relaxed it for up to 12 steps, towards 0.12 eV/Å. Atoms tagged 0 stayed where the potentials put them, and those tagged 2 moved as one body. The undoped stacks' and crystalline oxides' values were calculated beforehand in our DFT code, with the same PAW files. A threshold shift is the vacuum step of a blank, which is the same stack with a layer of HfO₂, less this stack's. The learned potential is poor for open 4f shells, so it melted Y in place of Dy, and only the DFT relaxation tells the two apart. There Dy is trivalent, with its 4f electrons held in the core, so their levels are left out of the gap.", "check_against_measurements": "This method missed its check: for six elements, differences between mean shifts were 0.32 V off, where 0.25 was allowed and predicting no change gives 0.44. That supports a large change's direction, and not its size. The other quantities are unchecked. Measured with Dy alone, in other stacks: about −0.25 V from a 1 nm cap, of which an unknown share reached the interface (Van Elshocht et al., Journal of Vacuum Science and Technology B 27, 209, 2009). No measured shift was compared for Ge.", "limits": "There is no silicon channel, gate metal or fixed charge, and the layer was put at the interface by hand. The potentials have no explicit long-range electrostatics. PET-MAD's energies favour large dipoles more than r²SCAN's do, so it probably exaggerates differences between layers. The slab's free faces can set its gap. The melt's height is fixed by an assumed volume for each oxide, which the added thickness mostly repeats.", "note": "This is one small glass. Its step scatters from glass to glass by 0.6 to 1.2 V, depending on the layer, so only the mean of many is a prediction. A state's shares are as our DFT code divides it among the atoms, and another division would give other shares.", "caution": "Some of these results are doubtful; see the notes after them.", "zero_of_the_shifts": "The blank only adds HfO₂ to HfO₂, which should shift nothing, yet its vacuum step lies 0.26 ± 0.05 V from that of the stack with no layer, for an unknown cause. So the zero of these shifts is unsure by about that much, and those from the blank were mostly more negative than the measured ones. This layer's mean shift is negative from the blank and positive from the stack with no layer, so the calculation doesn't show which way it moves a threshold.", "threshold_shift_of_all_cells_V": {"mean": -0.14, "standard_error": 0.072, "cells": 127, "mean_from_the_stack_with_no_layer": 0.128}, "r2SCAN": {"vacuum_step_hafnia_less_silica_eV": -0.144, "slab_gap_eV": 4.174, "highest_filled_state_shares": {"O": 0.95, "Si": 0.0, "Hf": 0.05, "Dy": 0.0, "Ge": 0.0}, "lowest_empty_state_shares": {"O": 0.66, "Si": 0.17, "Hf": 0.01, "Dy": 0.1, "Ge": 0.06}, "threshold_shift_V": -0.772, "largest_force_left_eV_per_angstrom": 0.458, "dopants": {"Dy": {"effective_coordination_number": 3.93, "oxygen_bond_angstrom": 2.151, "share_of_its_oxygens_on_Si": 0.78, "share_of_its_oxygens_on_Hf": 0.0}, "Ge": {"effective_coordination_number": 4.17, "oxygen_bond_angstrom": 1.769, "share_of_its_oxygens_on_Si": 0.27, "share_of_its_oxygens_on_Hf": 0.65}}, "Si_O_Si_bridges": 41, "oxygens_on_one_Si": 14, "O_O_bonds": 0}, "structure_from_the_learned_potentials": {"cell_angstrom": [10.5, 10.5, 30.0], "elements": "O O O O O O O O O O Si O O Si O Si O Si Si Si O O Si O Si Si O O O O O O O O O Si Si Si Si O O O O Si Si Si Si O O O O O O Si O Si Si Si O Si Si O O O Si O O O O O O O O O Hf O O Hf O O O O Hf Hf O Hf Hf O O O O O O O Hf Hf Hf O O O Hf O O O O Hf O O O O O Hf Hf O O O O Hf O O O Hf Hf O O Hf Hf O O O Hf O Hf O O Hf Hf O Hf O Hf O O O Dy O O O Ge Dy O O O Ge O O O O Ge Ge O Ge O O O O Ge", "tags": "11111101011001100110110011000111111010000000110010101101010001010100000021221212222211112112111112211221111222121222221121212211222221111121221111111111111111111111111", "positions_angstrom": [[2.858, 4.962, 13.25], [1.265, 6.82, 19.453], [9.807, 10.232, 11.276], [1.527, 0.591, 10.286], [9.733, 5.774, 11.632], [0.271, 4.278, 18.586], [4.453, 9.65, 7.182], [10.288, 0.791, 13.683], [8.537, 1.467, 6.734], [7.994, 7.305, 10.543], [3.622, 4.334, 11.891], [7.376, 3.233, 5.42], [0.946, 4.693, 7.422], [3.278, 8.077, 14.299], [5.861, 0.222, 11.094], [6.876, 3.673, 9.344], [5.668, 2.308, 6.946], [6.826, 0.044, 12.39], [1.483, 2.2, 10.74], [7.638, 4.477, 6.462], [7.593, 4.681, 10.398], [6.98, 2.123, 9.805], [7.037, 1.801, 6.206], [3.736, 7.984, 9.241], [9.97, 9.922, 14.541], [0.096, 10.355, 9.884], [4.227, 7.091, 6.834], [0.634, 2.072, 7.014], [2.06, 8.692, 7.316], [8.448, 10.083, 15.04], [2.726, 0.59, 17.721], [3.723, 5.577, 10.72], [8.03, 1.175, 12.319], [0.047, 2.277, 11.551], [7.228, 9.003, 12.463], [10.15, 5.696, 7.446], [10.325, 5.408, 15.81], [1.544, 3.213, 7.752], [5.978, 0.838, 9.593], [6.539, 0.26, 5.829], [0.088, 8.867, 9.148], [5.784, 6.479, 8.811], [7.687, 3.846, 7.96], [4.573, 2.698, 8.071], [6.979, 7.543, 11.812], [4.636, 6.797, 10.003], [0.469, 8.68, 7.566], [9.09, 5.178, 6.321], [5.473, 7.426, 11.245], [5.279, 3.87, 8.986], [6.143, 0.563, 13.814], [10.352, 9.984, 6.79], [2.642, 3.036, 11.524], [9.682, 1.067, 12.229], [9.738, 0.863, 8.921], [2.626, 5.272, 14.869], [5.798, 6.813, 7.204], [8.716, 5.875, 10.307], [4.536, 1.378, 9.027], [9.944, 0.983, 7.32], [3.575, 8.362, 7.652], [4.388, 5.807, 19.186], [6.461, 5.6, 6.375], [2.148, 6.866, 14.753], [6.073, 9.755, 7.045], [4.68, 7.361, 14.615], [9.519, 5.755, 8.939], [6.605, 8.215, 6.893], [3.15, 3.108, 7.411], [6.627, 10.364, 8.461], [1.504, 2.949, 9.339], [10.481, 7.232, 7.049], [4.66, 1.289, 22.762], [6.432, 7.934, 20.768], [1.157, 8.01, 24.152], [1.155, 9.264, 22.569], [6.124, 9.315, 16.218], [6.406, 5.426, 23.051], [8.399, 2.717, 18.576], [1.16, 6.539, 22.764], [6.406, 4.051, 24.522], [8.153, 9.266, 22.569], [9.907, 5.428, 23.052], [4.659, 2.759, 24.153], [6.386, 2.763, 20.294], [1.079, 3.703, 20.443], [4.846, 7.961, 16.602], [9.944, 5.122, 20.868], [8.157, 6.542, 22.762], [6.416, 5.266, 20.876], [3.755, 4.911, 15.938], [1.16, 4.013, 22.572], [10.264, 6.484, 16.988], [6.488, 10.423, 21.017], [1.022, 8.732, 20.555], [1.835, 9.509, 17.087], [6.495, 1.656, 18.531], [2.909, 1.611, 24.579], [2.907, 4.052, 24.53], [5.248, 8.321, 18.635], [8.139, 3.853, 20.435], [9.902, 1.612, 24.579], [2.909, 6.863, 24.58], [8.153, 7.77, 18.802], [8.072, 5.257, 18.96], [6.484, 6.659, 19.197], [3.129, 8.074, 20.489], [6.406, 9.303, 24.527], [8.158, 1.294, 22.753], [4.657, 6.541, 22.76], [2.999, 0.022, 20.792], [9.905, 0.176, 23.052], [4.676, 4.133, 20.392], [6.406, 6.86, 24.578], [9.907, 6.862, 24.578], [4.663, 9.265, 22.567], [4.654, 4.014, 22.571], [2.907, 0.177, 23.052], [6.275, 4.126, 15.219], [3.392, 2.837, 19.696], [1.156, 1.289, 22.769], [4.882, 9.379, 20.378], [4.659, 8.01, 24.151], [9.927, 10.279, 20.95], [2.907, 9.303, 24.52], [8.157, 2.76, 24.148], [9.914, 1.037, 19.299], [5.522, 3.573, 18.008], [8.157, 4.018, 22.566], [6.412, 1.609, 24.576], [8.156, 8.011, 24.153], [9.906, 4.054, 24.523], [6.409, 0.174, 23.051], [2.774, 4.962, 20.954], [2.677, 8.428, 12.868], [9.759, 6.392, 19.017], [8.099, 9.129, 20.422], [8.027, 0.184, 19.005], [1.157, 2.762, 24.156], [9.876, 6.005, 14.312], [2.908, 5.424, 23.056], [9.902, 9.304, 24.524], [9.788, 7.787, 20.629], [6.72, 1.509, 16.467], [6.489, 2.962, 13.566], [7.33, 6.423, 12.939], [3.245, 9.155, 15.543], [0.465, 9.791, 15.776], [9.773, 3.233, 17.516], [0.867, 7.252, 12.85], [0.689, 9.634, 18.802], [9.742, 2.575, 20.687], [2.939, 7.723, 17.616], [5.41, 4.608, 16.592], [10.123, 8.663, 13.561], [8.425, 3.73, 13.19], [1.306, 1.747, 19.792], [4.855, 0.596, 19.098], [3.004, 6.881, 19.208], [3.013, 1.16, 19.363], [5.908, 6.259, 17.091], [6.885, 0.123, 15.474], [10.416, 1.648, 17.398], [5.063, 3.77, 12.229], [1.244, 4.657, 15.457], [9.31, 4.161, 16.134], [8.721, 5.375, 13.129]]}, "structure_after_r2SCAN": {"cell_angstrom": [10.5, 10.5, 30.0], "elements": "O O O O O O O O O O Si O O Si O Si O Si Si Si O O Si O Si Si O O O O O O O O O Si Si Si Si O O O O Si Si Si Si O O O O O O Si O Si Si Si O Si Si O O O Si O O O O O O O O O Hf O O Hf O O O O Hf Hf O Hf Hf O O O O O O O Hf Hf Hf O O O Hf O O O O Hf O O O O O Hf Hf O O O O Hf O O O Hf Hf O O Hf Hf O O O Hf O Hf O O Hf Hf O Hf O Hf O O O Dy O O O Ge Dy O O O Ge O O O O Ge Ge O Ge O O O O Ge", "tags": "11111101011001100110110011000111111010000000110010101101010001010100000021221212222211112112111112211221111222121222221121212211222221111121221111111111111111111111111", "positions_angstrom": [[2.954, 4.796, 13.192], [1.254, 6.74, 19.177], [9.846, 10.201, 11.26], [1.556, 0.564, 10.233], [9.706, 5.725, 11.586], [0.279, 4.076, 18.301], [4.453, 9.65, 7.182], [10.347, 0.749, 13.657], [8.537, 1.467, 6.734], [7.971, 7.297, 10.526], [3.67, 4.273, 11.801], [7.376, 3.233, 5.42], [0.946, 4.693, 7.422], [3.272, 7.858, 14.089], [5.876, 0.2, 11.078], [6.876, 3.673, 9.344], [5.668, 2.308, 6.946], [6.845, -0.018, 12.368], [1.51, 2.159, 10.719], [7.638, 4.477, 6.462], [7.58, 4.682, 10.386], [6.985, 2.12, 9.792], [7.037, 1.801, 6.206], [3.736, 7.984, 9.241], [9.956, 9.889, 14.513], [0.11, 10.351, 9.871], [4.227, 7.091, 6.834], [0.634, 2.072, 7.014], [2.06, 8.692, 7.316], [8.512, 10.258, 15.115], [2.794, 0.306, 17.494], [3.706, 5.544, 10.651], [8.058, 1.105, 12.276], [0.076, 2.235, 11.528], [7.214, 8.942, 12.454], [10.15, 5.696, 7.446], [10.334, 5.285, 15.648], [1.544, 3.213, 7.752], [5.978, 0.838, 9.593], [6.539, 0.26, 5.829], [0.088, 8.867, 9.148], [5.784, 6.479, 8.811], [7.687, 3.846, 7.96], [4.573, 2.698, 8.071], [6.952, 7.492, 11.804], [4.617, 6.778, 9.992], [0.469, 8.68, 7.566], [9.09, 5.178, 6.321], [5.448, 7.394, 11.238], [5.279, 3.87, 8.986], [6.159, 0.502, 13.773], [10.352, 9.984, 6.79], [2.712, 2.949, 11.461], [9.715, 1.027, 12.223], [9.738, 0.863, 8.921], [2.603, 5.152, 14.755], [5.798, 6.813, 7.204], [8.693, 5.873, 10.288], [4.536, 1.378, 9.027], [9.944, 0.983, 7.32], [3.575, 8.362, 7.652], [4.555, 5.662, 18.912], [6.461, 5.6, 6.375], [2.062, 6.73, 14.583], [6.073, 9.755, 7.045], [4.59, 6.994, 14.351], [9.519, 5.755, 8.939], [6.605, 8.215, 6.893], [3.15, 3.108, 7.411], [6.627, 10.364, 8.461], [1.504, 2.949, 9.339], [10.481, 7.232, 7.049], [4.711, 1.15, 22.429], [6.468, 7.769, 20.493], [1.209, 7.871, 23.818], [1.206, 9.125, 22.235], [6.23, 8.808, 15.662], [6.458, 5.287, 22.718], [8.362, 2.495, 18.319], [1.211, 6.4, 22.431], [6.457, 3.912, 24.188], [8.205, 9.127, 22.236], [9.958, 5.288, 22.718], [4.711, 2.62, 23.82], [6.453, 2.574, 20.144], [1.104, 3.44, 20.13], [4.867, 7.626, 16.375], [9.982, 4.94, 20.564], [8.208, 6.403, 22.428], [6.492, 5.087, 20.568], [3.65, 4.845, 15.939], [1.212, 3.874, 22.238], [10.351, 6.381, 16.795], [6.559, 10.318, 20.575], [1.101, 8.587, 20.258], [1.941, 9.199, 16.89], [6.599, 1.195, 18.623], [2.96, 1.472, 24.246], [2.958, 3.913, 24.197], [5.415, 8.222, 18.295], [8.218, 3.681, 20.142], [9.954, 1.474, 24.246], [2.96, 6.724, 24.246], [8.232, 7.574, 18.535], [8.123, 5.061, 18.655], [6.568, 6.471, 18.915], [3.204, 7.844, 20.256], [6.458, 9.164, 24.194], [8.209, 1.155, 22.42], [4.709, 6.402, 22.427], [2.875, -0.238, 20.501], [9.956, 0.037, 22.719], [4.804, 3.897, 19.993], [6.457, 6.721, 24.245], [9.958, 6.723, 24.244], [4.715, 9.126, 22.233], [4.706, 3.875, 22.237], [2.958, 0.038, 22.718], [6.013, 3.607, 15.194], [3.289, 2.586, 19.892], [1.208, 1.15, 22.435], [4.891, 9.126, 20.075], [4.71, 7.871, 23.818], [9.984, 10.131, 20.631], [2.959, 9.164, 24.187], [8.209, 2.621, 23.814], [9.992, 0.79, 18.903], [5.329, 3.358, 17.99], [8.209, 3.879, 22.232], [6.463, 1.47, 24.243], [8.208, 7.872, 23.819], [9.957, 3.915, 24.19], [6.461, 0.035, 22.718], [2.779, 5.009, 20.445], [2.616, 8.289, 12.703], [9.811, 6.23, 18.791], [8.19, 8.903, 20.139], [8.159, -0.137, 18.658], [1.209, 2.623, 23.822], [9.866, 5.956, 14.196], [2.96, 5.285, 22.723], [9.954, 9.165, 24.191], [9.839, 7.626, 20.407], [6.44, 1.057, 16.607], [6.458, 2.828, 13.384], [7.308, 6.349, 12.897], [3.344, 8.911, 15.343], [0.549, 9.561, 15.614], [9.705, 3.072, 17.249], [0.717, 7.278, 12.775], [0.68, 9.464, 18.499], [9.814, 2.371, 20.357], [3.034, 7.455, 17.497], [5.275, 4.342, 16.53], [9.927, 8.66, 13.473], [8.388, 3.662, 13.139], [1.312, 1.576, 19.29], [4.772, 0.439, 18.984], [2.997, 6.474, 19.168], [3.011, 0.962, 19.137], [5.999, 5.956, 16.825], [6.822, -0.112, 15.43], [10.342, 1.505, 16.99], [5.145, 3.734, 12.008], [1.206, 4.486, 15.253], [9.238, 4.104, 15.941], [8.695, 5.298, 13.071]]}, "notes_on_the_results": {"known_limit": "Where our DFT code holds a lanthanide's 4f shell in the core, it uses pslibrary's PAW files with an added f projector. That projector was set by agreement with VASP, so a repeat in VASP isn't wholly independent. "}, "run_times": ["melt and quench of 2 cells with the learned potential PET-MAD, 64 runs (167 atoms): 2,056 to 4,812 s each on 4 vCPUs (AMD EPYC, Intel Xeon).", "r²SCAN relaxation in our DFT code, 127 runs (167 atoms): 103 to 2,742 s each on 16 vCPUs (AMD EPYC, Intel Xeon).", "HSE06 single point in our DFT code, 4 runs (167 atoms): 572 to 2,752 s each on 16 vCPUs (AMD EPYC, Intel Xeon)."]}